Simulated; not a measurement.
{"formula": "Ni9Pt2Sb", "space_group": "P4/mmm", "property": "relaxed structure and formation energy", "method": {"name": "r²SCAN", "program": "dft", "known_error": "On magnetic metals in our tests, it missed measured formation enthalpies by 0.08 eV per atom and volumes by 2% on average. Its competing phases and elements may have used any of our builds. Put on one zero, their energies agreed within 0.13 meV per atom in nine of ten, but about one magnetic run in fifty ended in another state."}, "notes": ["A learned potential took the relaxation's first steps, and DFT finished it. No distortion of lower symmetry was looked for, except any that an order of spins or orbitals brings, so the crystal may be unstable against one.", "The values with spin–orbit coupling rest on a further run, with no atom moved and the spins started along c. All the others leave it out.", "The hull is built from a list of measured and predicted phases of these elements, in the same method. Most of those were relaxed by a learned potential and then loosely by DFT, which in a few left the potential's cell as it was.", "In our tests the cohesive energies of 22 transition metals missed by 0.4 eV per atom on average, and a compound carries its elements' errors in proportion.", "The states at the Fermi level are averaged over about 0.1 eV.", "A label such as Ni1 counts that element's sites, in the structure's order.", "The formation energy is relative to ferromagnetic fcc Ni, fcc Pt and rhombohedral Sb.", "Our list of phases has no other structure of this formula, so none was compared.", "r²SCAN can give a metal moments that are too large, or that the real one lacks, and can choose the wrong order."], "caution": "Some of these results are doubtful; see the notes after them.", "structure": {"cell": {"a": 3.656, "c": 10.872}, "sites": [["Ni", "1a", 0, 0, 0], ["Ni", "2e", 0, 0.5, 0.5], ["Ni", "2g", 0, 0, 0.3341], ["Ni", "4i", 0, 0.5, 0.1704], ["Pt", "2h", 0.5, 0.5, 0.3371], ["Sb", "1c", 0.5, 0.5, 0]], "relaxed_in": "r²SCAN", "before_relaxation": {"source": "a calculated one from the Alexandria database", "space_group": "P4/mmm", "cell": {"a": 3.691, "c": 10.965}, "sites": [["Ni", "1a", 0, 0, 0], ["Ni", "2e", 0, 0.5, 0.5], ["Ni", "2g", 0, 0, 0.3344], ["Ni", "4i", 0, 0.5, 0.1703], ["Pt", "2h", 0.5, 0.5, 0.3371], ["Sb", "1c", 0.5, 0.5, 0]]}}, "values": {"formation_energy_eV_per_atom": -0.075, "energy_above_hull_meV_per_atom": 36, "cohesive_energy_eV_per_atom": 4.72, "band_gap_eV": 0.0, "states_at_fermi_level_per_eV_per_atom": 1.12, "unenhanced_sommerfeld_coefficient_mJ_per_K2_per_mol_of_atoms": 2.65, "density_g_per_cm3": 11.89, "volume_Å3_per_atom": 12.11, "magnetic_order": "ferromagnetic", "kind_of_order_is_decided_in_this_method": false, "net_moment_μB_per_formula_unit": 5.81, "formation_energy_with_spin_orbit_eV_per_atom": -0.073, "band_gap_with_spin_orbit_eV": 0.0, "states_at_fermi_level_with_spin_orbit_per_eV_per_atom": 1.14, "dimensions_of_bonding": 3, "is_polar": false, "nearest_neighbours_Å": {"Ni–Pt": 2.54, "Ni–Ni": 2.55, "Ni–Sb": 2.59}, "neighbours": {"Ni1": "4 Sb at 2.59 Å and 8 Ni at 2.60 Å [cuboctahedron]", "Ni2": "4 Pt at 2.54 Å and 8 Ni (4 at 2.57 and 4 at 2.59 Å) [cuboctahedron]", "Ni3": "8 Ni (4 at 2.55 and 4 at 2.57 Å) and 4 Pt at 2.59 Å [cuboctahedron]", "Ni4": "8 Ni (2 at 2.55, 4 at 2.59 and 2 at 2.60 Å), 2 Pt at 2.57 Å and 2 Sb at 2.60 Å [cuboctahedron]", "Pt": "12 Ni (4 at 2.54, 4 at 2.57 and 4 at 2.59 Å) [cuboctahedron]", "Sb": "12 Ni (4 at 2.59 and 8 at 2.60 Å) [cuboctahedron]"}, "shortest_distances_of_other_pairs_Å": {"Pt–Pt": 3.54, "Sb–Sb": 3.66, "Pt–Sb": 3.67}, "lowest_mixture_of_other_formulas": [{"formula": "Ni3Pt", "space_group": "Pm-3m", "share_of_atoms": 0.5, "formation_energy_eV_per_atom": -0.09, "structure_is_from": "the Materials Project"}, {"formula": "Ni", "share_of_atoms": 0.375}, {"formula": "PtSb2", "space_group": "Pa-3", "share_of_atoms": 0.125, "formation_energy_eV_per_atom": -0.53, "structure_is_from": "the Materials Project"}], "energy_above_that_mixture_meV_per_atom": 36}, "notes_on_the_results": {"notes": ["The relaxed crystal is itself among the listed phases, one from Alexandria.", "The magnetic order is undecided, since the lowest states are too close to rank with confidence."]}, "run_times": {"relaxation_and_ground_state": ["The learned potential PET-OMat, first guess at the structure, which DFT may not use (12 atoms): 9 s on 4 vCPUs (AMD EPYC).", "r²SCAN single point, 9 runs (12 atoms): from 19 s (100 k-points, spin-polarised) to 88 s (784 k-points, spin-polarised) on 4 vCPUs, summing to 5.4 min.", "r²SCAN single point, 17 runs (spin-polarised): from 13 s (12 atoms, 324 k-points, light settings) to 2.2 min (24 atoms, 192 k-points, light settings) on 16 vCPUs, summing to 14 min.", "r²SCAN relaxation, 3 runs (12 atoms, spin-polarised): from 40 s (256 k-points, 5 steps) to 1.9 min (784 k-points, 4 steps) on 4 vCPUs (Intel Xeon), summing to 3.6 min.", "r²SCAN relaxation (24 atoms, 392 k-points, spin-polarised, 5 steps): 7 s on one H100 GPU.", "r²SCAN single point (12 atoms, 324 k-points, spin-polarised, light settings): 1.9 min on 16 vCPUs (AMD EPYC).", "r²SCAN single point with band energies (12 atoms, 784 k-points, bands at 156 k-points, spin-polarised): 92 s on 4 vCPUs (Intel Xeon).", "r²SCAN single point with density of states (12 atoms, 128 k-points, 1,024-point k-mesh for the density of states, spin-polarised): 23 s on 4 vCPUs (AMD EPYC 9R45).", "r²SCAN+SOC single point with density of states (12 atoms, 128 k-points, 1,024-point k-mesh for the density of states): 35 s on 16 vCPUs (AMD EPYC).", "Together these used 5.3 vCPU-hours and 7 s of an H100."]}}